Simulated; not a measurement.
{"formula": "Rb3ZnNi2F9", "space_group": "P-3m1", "property": "Bader charges", "method": {"name": "r²SCAN+U (U = 2.4 eV on Ni), with Bader's analysis of the density", "program": "our DFT code", "known_error": "In our tests on over 100 crystals, our DFT code's and VASP's mean charges of an element differed by 0.01 e in the median, and by about 0.3 e at most, in perchlorates, where our DFT code's match a calculation with all the electrons."}, "notes": ["A Bader charge is not an oxidation state: in a salt it's usually smaller, and in an alloy it also counts how the atoms share the space.", "Our own script averages the atoms' charges, and gives any maximum of the density on a bond between two like atoms of a non-metal or metalloid to those atoms.", "The remaining notes are on the crystal's structure and ground state.", "In our tests on five chlorides and bromides, the gap in r²SCAN with a U was up to 1.5 eV too narrow. We have tested no fluoride, whose gap may be several eV too narrow.", "r²SCAN+U can choose the wrong magnetic order, or give one to a crystal that really has none."], "caution": "The crystal's structure or ground state is in some doubt; see the notes after the results.", "values": {"mean_charges_e": {"Rb": 0.9, "Zn": 1.52, "Ni": 1.49, "F": -0.8}, "mean_basin_volumes_Å3": {"Rb": 21.1, "Zn": 8.5, "Ni": 8.8, "F": 12.8}}, "structure": {"cell": {"a": 5.779, "c": 7.078}, "sites": [["Rb", "1a", 0, 0, 0], ["Rb", "2d", "1/3", "2/3", 0.3325], ["Zn", "1b", 0, 0, 0.5], ["Ni", "2d", "1/3", "2/3", 0.8337], ["F", "3e", 0.5, 0, 0], ["F", "6i", 0.1674, 0.8326, 0.6675]], "relaxed_in": "r²SCAN+U (U = 2.4 eV on Ni)", "starting_structure": "a calculated one from the Alexandria database"}, "ground_state": {"method": "r²SCAN+U", "program": "our DFT code", "energy_above_hull_meV_per_atom": 2, "magnetic_order": "antiferromagnetic"}, "notes_on_the_results": {"notes": ["The remaining notes are on the crystal's structure and ground state.", "In rougher runs, whose k-points may differ, another magnetic order lies only 1.1 meV per Ni above the one that is given, and has a gap in r²SCAN+U that is about 0.3 eV narrower."]}, "run_times": {"this_property": ["Our DFT code, r²SCAN+U single point with Bader charges (15 atoms, 243 k-points, spin-polarised): 28 s on 16 vCPUs (Intel Xeon)."]}}